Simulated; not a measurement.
{"formula": "RbMoCl6", "space_group": "C2/c", "property": "relaxed structure and formation energy", "method": {"name": "r²SCAN+U+rVV10 (U = 2.7 eV on Mo)", "program": "dft", "known_error": "On oxides and halides with a U in our tests, it missed measured formation enthalpies by 0.03 eV per atom and volumes by 2% on average. Its competing phases and elements may have used any of our builds. Put on one zero, their energies agreed within 0.13 meV per atom in nine of ten, but about one magnetic run in fifty ended in another state."}, "notes": ["A learned potential took the relaxation's first steps, and DFT finished it. No distortion of lower symmetry was looked for, except any that an order of spins or orbitals brings, so the crystal may be unstable against one.", "The hull is built from a list of measured and predicted phases of these elements, in the same method. Most of those were relaxed by a learned potential and then loosely by DFT, which in a few left the potential's cell as it was.", "The energies of the metals with a U, and of O₂, F₂ and Cl₂, each have a shift that is fitted to measured formation enthalpies.", "A label such as Cl1 counts that element's sites, in the structure's order.", "The formation energy is relative to bcc Rb, Mo's fitted energy and Cl₂'s fitted energy.", "r²SCAN+U+rVV10 can choose the wrong magnetic order, or give one to a crystal that really has none."], "caution": "Some of these results are doubtful; see the notes after them.", "values": {"formation_energy_eV_per_atom": -1.297, "energy_above_hull_meV_per_atom": 2, "band_gap_eV": 0.78, "gap_is_direct": false, "least_direct_gap_eV": 0.83, "density_g_per_cm3": 3.15, "volume_Å3_per_atom": 26.01, "magnetic_order": "ferromagnetic", "kind_of_order_is_decided_in_this_method": false, "net_moment_μB_per_formula_unit": 1.0, "dimensions_of_bonding": 3, "is_polar": false, "nearest_neighbours_Å": {"Mo–Cl": 2.33, "Rb–Cl": 3.43}, "neighbours": {"Rb": "12 Cl at 3.43 to 3.57 Å [RbCl₁₂ anticuboctahedron]", "Mo": "6 Cl (2 at 2.33 and 4 at 2.35 Å) [MoCl₆ octahedron]", "Cl1": "1 Mo at 2.33 Å and 2 Rb at 3.54 and 3.57 Å", "Cl2": "1 Mo at 2.35 Å and 2 Rb at 3.48 and 3.49 Å", "Cl3": "1 Mo at 2.35 Å and 2 Rb at 3.43 and 3.47 Å"}, "lowest_mixture_of_other_formulas": [{"formula": "Rb2MoCl6", "space_group": "Fm-3m", "share_of_atoms": 0.562, "formation_energy_eV_per_atom": -1.708, "structure_is_by_analogy": true}, {"formula": "MoCl5", "space_group": "P-1", "share_of_atoms": 0.375, "formation_energy_eV_per_atom": -0.9, "structure_is_from": "the Materials Project"}, {"formula": "Cl2", "share_of_atoms": 0.062}], "energy_above_that_mixture_meV_per_atom": 2}, "structure": {"cell": {"a": 11.625, "b": 6.134, "c": 11.91, "beta": 101.48}, "sites": [["Rb", "4e", 0, 0.095, 0.25], ["Mo", "4c", 0.25, 0.25, 0], ["Cl", "8f", 0.0776, 0.4015, 0.8965], ["Cl", "8f", 0.1467, 0.0631, 0.5347], ["Cl", "8f", 0.213, 0.4109, 0.1686]], "relaxed_in": "r²SCAN+U+rVV10 (U = 2.7 eV on Mo)", "before_relaxation": {"source": "a guess, made by putting other elements into another crystal's structure, and relaxing or resizing it with learned potentials", "space_group": "C2/c", "cell": {"a": 11.846, "b": 6.237, "c": 12.013, "beta": 101.79}, "sites": [["Rb", "4e", 0, 0.0935, 0.25], ["Mo", "4c", 0.25, 0.25, 0], ["Cl", "8f", 0.0794, 0.3991, 0.8971], ["Cl", "8f", 0.1483, 0.0559, 0.533], ["Cl", "8f", 0.2151, 0.4055, 0.1667]]}}, "notes_on_the_results": {"notes": ["The lowest orders that were compared lie within 1 meV per magnetic atom of each other, so in this method the crystal would order only below about 10 K, if at all, unless other pairs of spins couple more strongly.", "Another structure of this formula, one from Alexandria in space group R-3m, lies 20 meV per atom above the crystal.", "The relaxed crystal is itself among the listed phases, one built by analogy with a form of CsWCl₆.", "The magnetic order is undecided, since the lowest states are too close to rank with confidence.", "The gap depends on the order: in r²SCAN+U+rVV10 and on the same k-points, another state, with opposed spins and no net moment, has a gap that is 0.12 eV wider.", "Occupations of the d shells' natural orbitals, out of 1 for each spin, with U = 2.7 eV on Mo: Mo, majority 0.98, 0.49, 0.47, 0.38 × 2 and minority 0.45, 0.44, 0.29, 0.28, 0.21.", "The electrons with a U may settle in several states, and this is the lowest that a search found in this cell.", "The band gap is indirect, from the zone-boundary point k = (1, 0, 0) to Γ. Both edges of the gap belong to the majority spin. The least direct gap within one spin lies at the zone-boundary point k = (1, 0, 0). Here k is in the reciprocal axes of the conventional cell.", "The gap in r²SCAN+U+rVV10 may be too narrow, but a U on Mo or W can also open a gap in a crystal that is really a metal."]}, "run_times": {"relaxation_and_ground_state": ["The learned potential PET-MAD, first guess at the structure, which DFT may not use (16 atoms): 11 s on 4 vCPUs (AMD EPYC).", "r²SCAN+U+rVV10 single point, 19 runs (spin-polarised): from 6 s (16 atoms, 50 k-points, light settings) to 65 s (32 atoms, 60 k-points) on 16 vCPUs, summing to 8.7 min.", "r²SCAN+U+rVV10 single point, 3 runs (16 atoms, light settings): from 17 s (15 k-points, spin-polarised) to 26 s (50 k-points) on 4 vCPUs (Intel Xeon), summing to 66 s.", "r²SCAN+U+rVV10 search for the lowest filling of the orbitals, 2 runs (16 atoms, 9 k-points, spin-polarised, light settings): 58 s to 8.4 min each on 4 vCPUs (Intel Xeon).", "r²SCAN+U+rVV10 relaxation (16 atoms, 50 k-points, spin-polarised, 5 steps): 46 s on 16 vCPUs (Intel Xeon).", "r²SCAN+U+rVV10 single point with band energies, 2 runs (16 atoms, 120 k-points, spin-polarised): 38 s (bands at 10 k-points) and 72 s (bands at 107 k-points) on 16 vCPUs (Intel Xeon).", "Together these used 3.7 vCPU-hours."]}}